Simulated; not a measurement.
{"formula": "NaCHN4·H2O", "space_group": "Pmma", "property": "one free layer's structure and bands, and the energy to peel it off the crystal", "method": {"name": "r²SCAN+rVV10, with HSE06 for the gap that is marked so", "program": "dft", "known_error": "In our tests its exfoliation energies lay within the wide scatter of measurements for three crystals and 35% under the one measurement for a fourth, the gaps of 11 monolayers were on average a fifth narrower than tunnelling spectra give on a substrate (which itself narrows them), and the ionisation energies of three dichalcogenides were within 0.15 eV of the usual values on a substrate, so that with the narrow gaps their affinities came out 0.4 to 0.6 eV too large, while wide-gap BN's ionisation energy was 1.5 eV too small. Those tests were all without HSE06."}, "notes": ["The layers touch through hydrogen atoms and may be held by hydrogen bonds, which hold none of the crystals in our tests.", "The layer's values leave out spin–orbit coupling.", "The shortest contact between the crystal's layers is N–H.", "The layer was relaxed with about 14 Å of vacuum between its images, keeping its symmetry, and wasn't tested for distortions or unstable vibrations. Its cell is converged to about 0.3% by its stress, with any steps made between relaxations in fixed cells.", "The space group and the ground state are the bulk crystal's, as are the sizes of the errors in the later notes, though their warnings about the method hold for the layer too.", "The remaining notes are on the crystal's structure and ground state.", "The gap in r²SCAN+rVV10 is typically 20 to 30% too narrow, by our tests."], "caution": "Some of these results are doubtful; see the notes after them.", "values": {"exfoliation_energy_meV_per_Å2": 54.6, "exfoliation_energy_meV_per_atom": 99, "layer_band_gap_eV": 5.53, "layer_gap_is_direct": true, "layer_valence_top_at": "Γ", "layer_conduction_bottom_at": "Γ", "layer_band_gap_hse06_eV": 5.92, "layer_ionisation_energy_eV": 6.69, "layer_electron_affinity_eV": 1.15, "layer_magnetic_order": "none", "layer_thickness_between_outermost_nuclei_Å": 4.98, "layer_strain_when_freed_percent": {"least": -2.4, "greatest": 1.8}, "layer_spacing_in_the_crystal_Å": 5.55, "shortest_contact_between_layers_Å": 1.86}, "structure": {"free_layer": {"layer_group_in_its_standard_setting": "pmma", "cell": {"a": 5.905, "b": 6.086, "gamma": 90.0}, "columns": ["element", "x", "y", "height_Å"], "atoms": [["Na", 0.0, 0.0, 0.0], ["Na", 0.0, 0.5, 0.0], ["C", 0.5, 0.75, -0.115], ["C", 0.5, 0.25, 0.115], ["O", 0.0, 0.75, -1.901], ["O", 0.0, 0.25, 1.901], ["N", 0.3896, 0.25, -1.906], ["N", 0.6104, 0.25, -1.906], ["N", 0.3133, 0.25, -0.629], ["N", 0.6867, 0.25, -0.629], ["N", 0.3133, 0.75, 0.629], ["N", 0.6867, 0.75, 0.629], ["N", 0.3896, 0.75, 1.906], ["N", 0.6104, 0.75, 1.906], ["H", 0.1287, 0.75, -2.492], ["H", 0.8713, 0.75, -2.492], ["H", 0.5, 0.75, -1.195], ["H", 0.5, 0.25, 1.195], ["H", 0.1287, 0.25, 2.492], ["H", 0.8713, 0.25, 2.492]], "relaxed_in": "r²SCAN+rVV10"}, "bulk_crystal": {"cell": {"a": 6.236, "b": 5.798, "c": 5.548}, "sites": [["Na", "2a", 0, 0, 0], ["C", "2f", 0.25, 0.5, 0.006], ["O", "2e", 0.25, 0, 0.6819], ["N", "4k", 0.25, 0.31, 0.1411], ["N", "4k", 0.25, 0.3877, 0.3692], ["H", "2f", 0.25, 0.5, 0.8111], ["H", "4k", 0.25, 0.1356, 0.5757]], "relaxed_in": "r²SCAN+rVV10", "starting_structure": "a measured one from the Crystallography Open Database"}}, "ground_state": {"method": "r²SCAN+rVV10", "program": "dft", "energy_above_hull_meV_per_atom": 197, "magnetic_order": "none"}, "notes_on_the_results": {"notes": ["In the search for a better stacking of the layers, at least one stacking formed or broke a bond as its atoms relaxed, and is counted as it was before that.", "Where the edges lie is less sure than the gap, since other valleys may come close.", "In HSE06, by the DFT code, at the same positions and without spin–orbit coupling, the layer's gap is 5.92 eV, direct or nearly so. The crystal's gap in HSE06 is 6.08 eV.", "The lowest empty level lies so near the vacuum's that it may be a diffuse state, which spreads out from the layer's faces. Its depth, and so the gap and the affinity, can depend much on the functional."]}, "run_times": {"this_property": ["r²SCAN+rVV10 single point, 13 runs (20 atoms): from 11 s (80 k-points) to 17 s (16 k-points, cell with vacuum) on 4 vCPUs (AMD EPYC), summing to 2.9 min.", "r²SCAN+rVV10 single point (20 atoms, 80 k-points): 6 s on 16 vCPUs (AMD EPYC).", "r²SCAN+rVV10 relaxation in a fixed cell, 7 runs (20 atoms): from 11 s (16 k-points, cell with vacuum, 6 steps) to 16 s (80 k-points, 12 steps) on 16 vCPUs (AMD EPYC), summing to 93 s.", "r²SCAN+rVV10 single point with band energies, 2 runs (20 atoms, 16 k-points, cell with vacuum): 7 s (bands at 8 k-points) and 12 s (bands at 48 k-points) on 16 vCPUs (AMD EPYC).", "HSE06 single point with band energies (20 atoms, 12 k-points, bands at 3 k-points, cell with vacuum): 15 s on 32 vCPUs (AMD EPYC).", "HSE06 single point with band energies (20 atoms, 36 k-points, bands at 1 k-point): 14 s on 16 vCPUs (AMD EPYC).", "Together these used 55 vCPU-minutes."]}}